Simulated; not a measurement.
{"formula": "Ba2CdBiSb", "space_group": "Cmc2_1", "property": "Mössbauer parameters", "of": {"nucleus": "121Sb"}, "method": {"name": "r²SCAN+rVV10", "program": "dft", "known_error": "In our tests its isomer shifts missed 16 measured ones by 0.5 mm/s on average, and its quadrupole couplings missed 83 measured ones of various elements, three of them Sb's, by 10% in the median."}, "notes": ["The parameters are for atoms at rest. Velocities are for the γ ray of 37.13 keV. The coupling is eQVzz, for the ground level's tabulated quadrupole moment Q of −543 mb (Stone, IAEA, INDC(NDS)-0833, 2021).", "The isomer shift is against InSb, from the density at the nucleus by a straight line that is fitted to the measured shifts of 16 sites. In our tests that line put InSb itself at +0.47 mm/s, and not at zero. How well it ranks similar crystals hasn't been tested.", "Spin–orbit coupling is left out, which can move the gradients at and beside Bi and Sb. In our tests it moved some heavy elements' by next to nothing, and Bi's in Bi₂Se₃ by over half.", "The remaining notes are on the crystal's structure and ground state.", "The ground state's two gaps alone don't show whether spin–orbit coupling has inverted the bands.", "Without spin–orbit coupling, the gap in r²SCAN+rVV10 of a compound of Pb, Bi or Po can be far wider than the real one, as it is in PbTe and Bi₂Te₃.", "With spin–orbit coupling a gap in r²SCAN+rVV10 is usually too narrow, unless the bands are inverted, so it needn't be nearer the real one than the gap without."], "structure": {"cell": {"a": 4.944, "b": 18.374, "c": 8.495}, "sites": [["Ba", "4a", 0, 0.0305, 0], ["Ba", "4a", 0, 0.2097, 0.3379], ["Cd", "4a", 0, 0.4086, 0.154], ["Bi", "4a", 0, 0.4325, 0.7905], ["Sb", "4a", 0, 0.1676, 0.7332]], "relaxed_in": "r²SCAN+rVV10", "starting_structure": "a calculated one from the Open Quantum Materials Database"}, "values": {"sites": {"Sb": {"isomer_shift_mm_per_s": 0.73, "quadrupole_coupling_mm_per_s": 8.34, "Vzz_1e21_V_per_m2": -19.0, "asymmetry": 0.69, "Vzz_axis": "at 86° to its shortest bond (to Cd)"}}}, "ground_state": {"method": "r²SCAN+rVV10", "program": "dft", "energy_above_hull_meV_per_atom": 0, "magnetic_order": "none"}, "notes_on_the_results": {"notes": ["By Löwdin's projections, Sb's valence shell holds 1.61 s and 4.17 p electrons, of which the p orbital along the axis of Vzz holds 1.45 electrons, and the two across it 1.36 each on average. These counts move charge from anions to cations, so they compare only between sites with like neighbours, and to about 0.03 electron. In our tests an imbalance of under 0.2 electron followed the gradient poorly. In a few test crystals an s electron was worth about −19 mm/s of shift, and a p electron +1."]}, "run_times": {"this_property": ["r²SCAN+rVV10 single point with electric field gradients (10 atoms, 144 k-points): 43 s on 4 vCPUs (AMD EPYC).", "r²SCAN+rVV10 single point (10 atoms, 144 k-points): 2.8 min on 4 vCPUs (Intel Xeon).", "Together these used 14 vCPU-minutes."]}}